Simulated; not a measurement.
{"property": "capture of carriers at a defect's level", "host": "monoclinic HfO₂", "formula": "HfO2", "space_group": "P2_1/c", "defect": "Mg on a site of Hf next to a vacancy of O", "symbol": "Mg_Hf–v_O", "level": "(+1/0)", "lies_on": "site 2 of O's 2 kinds (3 Hf at a mean 2.08 Å in the crystal)", "series": ["Capture at the levels of Mg_Hf–v_O in monoclinic HfO₂", "Capture at the (+1/0) level of Mg_Hf in monoclinic HfO₂, alone and with a neighbouring defect", "Capture at the (+1/0) level of v_O in monoclinic HfO₂, alone and with a neighbouring defect"], "method": "Every value is calculated by DFT, and not measured, in our plane-wave PAW DFT code. Each is under its method's name: the screened hybrid HSE06; DD-r²SCAN, which is r²SCAN with a share of 1/ε∞ = 0.22 of unscreened exact exchange; the middle-range hybrid HISS; or plain r²SCAN, whose gap is too narrow. The cell has 144 sites, on r²SCAN's lattice, with one mean-value k-point and smooth cutoffs centred on 510 eV (HSE06 and HISS) and 540 eV (DD-r²SCAN and r²SCAN). Each charge's start came from a search of many sites, shapes and spins in r²SCAN and HSE06, on an earlier build. HSE06 relaxed those starts. To find two states that a downhill path joins, one charge's structure is then given the other charge and relaxed. Each method relaxed both states at those spins, and followed each along the line through the minima, with closed shells kept unpolarised. Lower electronic states were searched for at both minima's structures, and not at the other points. The points take a looser SCF tolerance than the default, which moved a test's energy by under 0.2 meV. Where the carrier leaves its orbital on the defect, the difference of the two curves is extended as a straight line. Levels have Kumagai and Oba's correction (Phys. Rev. B 89, 195205), and count from that method's own band edges. The ions beyond the cell are added, as a second vibration that a point charge displaces, to the relaxation energies, Huang–Rhys factors, light, barriers and cross-sections. Cross-sections follow Alkauskas, Yan and Van de Walle (Phys. Rev. B 90, 075202), on each method's anharmonic curves. All take HSE06's electron–phonon coupling with the bands within 26 meV of the edge, uncorrected for the cell's charge, and a point charge's Sommerfeld factor at HSE06's harmonic mean mass. That analysis is by our own code. There is no spin–orbit coupling, dispersion term, vibrational entropy or narrowing of the gap by vibrations.", "lab_check": {"result": "This kind missed most of the marks that were set before it was compared with measurements. Only its levels passed. The figures are HSE06's, mostly for Si, Ge and GaN, and no gate oxide or silicon nitride was checked.", "levels": "Passed in HSE06 and DD-r²SCAN, and missed in the other two. 55 of 57 were found, and missed by 0.13 eV on average (10% of the gap), and by up to 0.67. DD-r²SCAN's missed by 0.13, HISS's by 0.18 and r²SCAN's by 0.28. Differences within a host missed by 0.14 eV, which is 90% of their mean size, though those over 0.2 eV had the right sign in 93% of pairs. The only three in oxides (Ga₂O₃ and ZnO) were all about 0.4 eV too shallow (34 to 71% of their depth). HSE06's gaps of GaN and AlN are 8% too narrow, and the other hybrids' 5 to 16% too wide. Oxides' gaps may be further off.", "relaxation_energies": "Missed. 20 were too large by 0.17 eV on average (53% of the measured mean), as an offset and not a factor, and the other hybrids' were larger still. In GaN about 0.07 eV of that comes from how the measured ones are defined. Changes within a host were good to 28%, and those over 0.1 eV had the right sign in 96% of pairs. Ten phonon energies were 37% too low, largely as they leave out the ions beyond the cell.", "light": "Missed. All 16 energies were too low, by 0.45 eV on average (17%; DD-r²SCAN's missed by 12% and HISS's by 11%) and by up to 1.3 in ZnO, though changes over 0.2 eV within a host all had the right sign. Ten widths in GaN were within 11% on average, but their order was unreliable.", "cross_sections": "Missed badly. 30 of 44 got a value. The 16 that release under three times their relaxation energy were off by a median factor of 10, and by up to 10⁵. The other 14 were off by a median factor of about 6,000, and by up to 10¹⁰ or more, nearly all too low, as were all 7 at attractive centres.", "barriers": "Missed. The cross-sections' own had a value for only 11, which missed by 0.02 eV on average, or as much as their size. Of the 16 classical barriers on the curves, 8 were under 0.1 eV, and the rest were 0.12 to 2.3 eV. So a high barrier or a small cross-section here doesn't show that the real capture is slow."}, "known_error": "A random sample, of 69 levels of 25 defects, was repeated in HSE06 in a cell about twice as large, at one k-point. In gaps over 2 eV the levels moved by 0.3% of the gap on average, the relaxation energies by 1.5% of their mean and the barriers by 5% of theirs. In narrower gaps those were 1.3%, 7% and 27%, the last mostly in a few cases. Cross-sections typically moved under twofold, but at worst by over 10⁵ (in Ge). By the later, fuller set of those repeats, about one in nine distances between the minima, and one in seven Huang–Rhys factors, moved by 10% or more. Searching 26 crossings in all coordinates changed their barriers by about 20% of their mean, and lowered 5 by over 0.1 eV. In a small cell, VASP's HSE06 repeated 172 sums of the two relaxation energies to 0.3% of their mean in the wider gaps, and to 0.5% in the narrower. In one more it ended in another electronic state, and was 55% higher. A barrier that rests on an extended curve is rough. Searching 61 defects again, with three times the random moves, found a lower state at 7 of their 183 stable charges (4%).", "definitions": "Q is the mass-weighted distance along the straight line from the higher charge's minimum (x = 0) to the lower's (x = 1). A charge's relaxation energy is its energy at the other's structure above its own minimum. Its phonon energy is from the cell's curvature along Q about that minimum, and its Huang–Rhys factor counts the phonons in its relaxation. A barrier on the curves is the least classical energy at which the two states meet, with the carrier at its band's edge. Tunnelling or a crossing off the line can make a real activation energy far lower, and a repulsive centre's field adds to it. Marcus's is (released − λ)²/4λ, for the mean relaxation energy λ, where the two are within twofold. A capture is inverted if it releases more than the final charge's relaxation energy. Light's energies are vertical ones, between the level and that band's edge. They're given where they lie in the gap and both charges keep the carrier on the defect, and don't show that it glows. A width is at half height, for a Gaussian. It takes one vibration along the line for all those in the cell, and so is narrower than they would give wherever soft and stiff ones both take part. A cross-section is for direct capture by many phonons alone, into one final structure, and is the coefficient over √(3kT/m), with the density-of-states mass. It leaves out capture through excited or hydrogen-like states, other vibrations, Auger capture and light, so a real one can be far larger. The carrier is taken to be in its band, though many oxides trap holes by themselves. A host's atom between the sites, with an empty site beside it, has sometimes just swung aside by about 1 Å, with its bonds whole. A small v is a vacancy.", "notes_with_values_in_HSE06_unless_they_name_another_method": ["In this host HSE06 traps a hole with no defect, about 0.11 eV from its band's edge. So a defect binds one only by as much as its level is deeper than that.", "Some of these results are doubtful; see the notes after them."], "band_gap_eV": {"HSE06": 5.72, "DD-r²SCAN": 6.58, "HISS": 6.58, "r²SCAN": 4.59}, "level_above_valence_band_eV": {"HSE06": 0.73, "DD-r²SCAN": 1.23, "HISS": 1.28, "r²SCAN": 0.08}, "distance_between_the_minima_u½Å": {"HSE06": 3.27, "DD-r²SCAN": 3.36, "HISS": 3.4, "r²SCAN": 2.84}, "longest_move_of_an_atom_Å": {"HSE06": 0.25, "DD-r²SCAN": 0.25, "HISS": 0.24, "r²SCAN": 0.22}, "part_of_each_relaxation_energy_from_ions_beyond_the_cell_eV": 0.28, "states": [{"charge": 1, "net_spin_μB": 1, "structure_in_HSE06": "One Mg lies 0.30 Å from a 7-fold site of Hf, with 6 O at 2.06 to 2.17 Å. A 3-fold site of O is empty, 2.30 Å from the Mg.", "relaxation_is_a_rough_one_from_an_extended_curve_in": "HSE06, DD-r²SCAN and r²SCAN", "relaxation_energy_eV": {"HSE06": 1.17, "DD-r²SCAN": 1.38, "HISS": 1.51, "r²SCAN": 1.0}, "phonon_energy_meV": {"HSE06": 28, "DD-r²SCAN": 29, "HISS": 30, "r²SCAN": 24}, "Huang_Rhys_factor": {"HSE06": 35.0, "DD-r²SCAN": 41.0, "HISS": 44.0, "r²SCAN": 33.0}}, {"charge": 0, "net_spin_μB": 0, "structure_in_HSE06": "One Mg lies on a 7-fold site of Hf, with 6 O at 2.06 to 2.29 Å. A 3-fold site of O is empty, 2.29 Å from the Mg.", "relaxation_energy_eV": {"HSE06": 1.54, "DD-r²SCAN": 1.6, "HISS": 1.66, "r²SCAN": 1.24}, "phonon_energy_meV": {"HSE06": 33, "DD-r²SCAN": 33, "HISS": 33, "r²SCAN": 32}, "Huang_Rhys_factor": {"HSE06": 42.0, "DD-r²SCAN": 44.0, "HISS": 45.0, "r²SCAN": 33.0}}], "electron_capture": {"reaction": "Mg_Hf–v_O(+1) + e⁻ → Mg_Hf–v_O(0)", "centre": "attractive", "energy_released_eV": {"HSE06": 4.99, "DD-r²SCAN": 5.35, "HISS": 5.29, "r²SCAN": 4.51}, "Marcus's_barrier_eV": {"HSE06": 2.44, "DD-r²SCAN": 2.49, "HISS": 2.17, "r²SCAN": "over 2.5"}, "emitted_light_eV": {"HSE06": 3.45, "DD-r²SCAN": 3.75, "HISS": 3.63, "r²SCAN": 3.27}, "its_width_at_0_K_eV": {"HSE06": 0.59, "DD-r²SCAN": 0.59, "HISS": 0.6, "r²SCAN": 0.58}, "doubts_on_the_cross_section": "In HSE06 the capture releases over three times its relaxation energy, where one vibration gives far too little, and other routes usually take over. The coupling along the line is very weak, as it is where symmetry forbids it, so other vibrations, or a band just past the edge, may carry the capture. An attractive centre often captures much faster through its hydrogen-like states.", "direct_multiphonon_cross_section_at_300_K_cm²": {"HSE06": "under 1e-24", "DD-r²SCAN": "under 1e-24", "HISS": "under 1e-24", "r²SCAN": "under 1e-24"}, "in_HSE06": {"coupling_eV_per_u½Å": 0.0001, "coupling_taken_at": "Mg_Hf–v_O(+1)", "Sommerfeld_factor_at_300_K": 10.0}}, "hole_capture": {"reaction": "Mg_Hf–v_O(0) + h⁺ → Mg_Hf–v_O(+1)", "centre": "neutral", "energy_released_eV": {"HSE06": 0.73, "DD-r²SCAN": 1.23, "HISS": 1.28, "r²SCAN": 0.08}, "barrier_rests_on_an_extended_curve_in": "HSE06, DD-r²SCAN and r²SCAN", "barrier_on_the_curves_eV": {"HSE06": 0.05, "DD-r²SCAN": 0.0, "HISS": 0.01}, "Marcus's_barrier_eV": {"HSE06": 0.07, "DD-r²SCAN": 0.01, "HISS": 0.01, "r²SCAN": 0.24}, "absorbed_light_that_frees_the_carrier_eV": {"HSE06": 2.27, "DD-r²SCAN": 2.83, "HISS": 2.95, "r²SCAN": 1.32}, "doubts_on_the_cross_section": "A value over 1.4e-14 cm² passes what s-wave scattering allows at 300 K, so it only shows that the capture is very fast.", "direct_multiphonon_cross_section_at_300_K_cm²": {"HSE06": 1.1e-14, "DD-r²SCAN": 5.6e-14, "HISS": 4.6e-14, "r²SCAN": 8.9e-18}, "its_range_among_the_hybrids_in_decades": 0.7, "in_HSE06": {"coupling_eV_per_u½Å": 0.042, "coupling_taken_at": "Mg_Hf–v_O(+1)", "Sommerfeld_factor_at_300_K": 1.0, "coefficient_at_300_K_cm³_per_s": 7.2e-08, "cross_section_cm²": {"150 K": 1e-14, "450 K": 1.1e-14}, "its_activation_energy_near_300_K_eV": 0.0}}, "agreement_between_methods": {"the_level_lies": {"in the gap's lower half": "HSE06, DD-r²SCAN, HISS and r²SCAN"}, "the_lower_barrier_on_the_curves_is": {"the hole's": "HSE06, DD-r²SCAN, HISS and r²SCAN"}, "the_electron's_capture_is": {"inverted": "HSE06, DD-r²SCAN, HISS and r²SCAN"}, "the_hole's_capture_is": {"not inverted": "HSE06, DD-r²SCAN, HISS and r²SCAN"}, "range_of_λ_among_the_hybrids_as_percent_of_its_mean": 16}, "atoms_in_HSE06": {"orbital_that_takes_the_carrier": "By Löwdin's projections at x = 0.5 and one k-point, which can make like atoms differ, it has 64% on O7 (mostly p), 9% on O3 (mostly p) and 7% on O11 (mostly p), and 5% on the half of the atoms that is furthest from the defect.", "bonds_and_near_distances_that_change_most_Å_from_+1_to_0": ["Hf3–O7 2.282 → 2.079", "Hf4–O7 2.184 → 2.003", "O5–Mg1 2.150 → 2.287", "O7–Mg1 2.174 → 2.055", "Hf4–O12 2.216 → 2.332", "Hf4–O13 2.099 → 2.215", "Hf2–Mg1 3.578 → 3.556"], "shortest_distances_between_a_vacancy's_neighbours_Å": ["Hf–Mg 3.58 → 3.56 (3.31 in the perfect crystal)", "Hf–Hf 3.78 → 3.79 (3.41 in the perfect crystal)", "Hf–Mg 4.33 → 4.34 (3.91 in the perfect crystal)"], "columns": "atom | place at x = 0, in Å from the defect's middle | move to x = 1, in Å | moments at x = 0 and 1, in μB | Bader charges likewise", "nearest_atoms": ["O1 | -2.37 1.69 0.89 | 0.02 0.01 0.00 | 0.00 0.00 | -1.45 -1.45", "O2 | -1.41 -0.93 -1.54 | 0.02 0.02 0.00 | 0.00 0.00 | -1.44 -1.44", "O3 | 0.09 1.20 1.52 | -0.04 -0.07 0.15 | 0.08 0.00 | -1.37 -1.40", "O4 | 2.93 -0.95 0.92 | 0.01 -0.02 0.00 | 0.00 0.00 | -1.43 -1.43", "O5 | -1.84 -1.03 1.08 | 0.01 -0.01 0.00 | 0.00 0.00 | -1.43 -1.42", "O6 | -1.87 1.65 -1.79 | -0.06 0.00 -0.02 | 0.00 0.00 | -1.43 -1.43", "Hf1 | 2.29 -2.21 -0.67 | 0.01 0.00 0.00 | 0.00 0.00 | 2.74 2.73", "Hf2 | 1.73 0.24 2.15 | 0.01 -0.01 0.02 | 0.00 0.00 | 2.74 2.73", "O8 | 1.38 -1.27 -2.29 | 0.01 0.00 0.00 | 0.00 0.00 | -1.37 -1.38", "O9 | 0.45 -3.02 -0.75 | 0.01 0.00 0.00 | 0.00 0.00 | -1.37 -1.37", "O10 | 0.56 -1.33 2.70 | 0.03 -0.05 0.00 | 0.00 0.00 | -1.38 -1.38", "Hf3 | -0.33 2.71 -2.76 | 0.05 -0.06 0.06 | 0.01 0.00 | 2.77 2.77", "O11 | 0.91 1.23 -3.43 | 0.02 -0.01 -0.08 | 0.07 0.00 | -1.32 -1.35", "Hf4 | 2.25 3.16 -0.56 | -0.14 -0.06 -0.02 | 0.01 0.00 | 2.76 2.76", "O12 | 3.33 4.20 1.07 | -0.01 -0.01 0.01 | 0.00 0.00 | -1.41 -1.41", "O13 | 3.75 4.26 -1.52 | -0.01 -0.01 -0.01 | 0.00 0.00 | -1.40 -1.41"]}, "curves_in_HSE06": {"columns": "x | Q in u½Å | the cell's energy in eV above its own minimum, of Mg_Hf–v_O(+1) | of Mg_Hf–v_O(0). Brackets mark a point that the curve leaves out, as one charge's electrons are changing their state there or before it, and a dash one that wasn't obtained.", "points": ["-1.60 | -5.22 | 2.597 | 7.162", "-1.17 | -3.82 | 1.397 | 5.225", "-0.76 | -2.49 | 0.598 | 3.603", "-0.37 | -1.22 | 0.144 | 2.274", "0.00 | 0.00 | 0.000 | 1.251", "0.25 | 0.82 | 0.064 | 0.720", "0.50 | 1.64 | 0.248 | 0.327", "0.75 | 2.45 | 0.518 | 0.083", "1.00 | 3.27 | (0.731) | 0.000", "1.33 | 4.34 | (0.895) | 0.148", "1.65 | 5.41 | (1.330) | 0.607", "1.99 | 6.50 | – | 1.404", "2.33 | 7.64 | – | 2.600"]}, "host_crystal": {"primitive_cell_Å": ["5.1136 0.0000 -0.0068", "0.0000 5.1816 0.0000", "-0.8647 0.0000 5.2237"], "supercell_matrix": [[-1, 2, -1], [1, 2, 1], [2, -1, -1]], "nearest_image_Å": 12.4, "means_over_directions_in_r²SCAN": {"optical_permittivity": 4.55, "static_permittivity": 17.6, "mean_longitudinal_optical_phonon_meV": 83}, "masses_of_one_band_and_valley_in_HSE06": {"electron": {"density_of_states": 1.6, "harmonic_mean": 1.3}, "hole": {"density_of_states": 3.1, "harmonic_mean": 2.7}}}, "notes_on_the_results": {"notes_with_values_in_HSE06_unless_they_name_another_method": ["Mg_Hf–v_O(+1) is never the lowest charge (a negative U), by at least 0.25 eV: +2 and 0 are equal at 0.98 eV from the valence band's edge."]}, "run_times": ["HSE06 relaxation and search for lower electronic states in our DFT code, 3 runs (143 atoms): 30 to 65 s each on one H100.", "HSE06 in our DFT code: both charges' relaxations, the points of both curves, and the searches for lower electronic states (143 atoms): 240 s on one H100.", "HSE06 relaxation of the perfect supercell, and band edges in the primitive cell, in our DFT code (144 atoms): 19 s on one H200.", "HSE06 electron–phonon couplings with the band edges in our DFT code (143 atoms): 127 s on one H100.", "DD-r²SCAN in our DFT code: both charges' relaxations, the points of both curves, and the searches for lower electronic states (143 atoms): 341 s on one H100.", "DD-r²SCAN relaxation of the perfect supercell, and band edges in the primitive cell, in our DFT code (144 atoms): 17 s on one H200.", "HISS in our DFT code: both charges' relaxations, the points of both curves, and the searches for lower electronic states (143 atoms): 314 s on one H100.", "HISS relaxation of the perfect supercell, and band edges in the primitive cell, in our DFT code (144 atoms): 49 s on one H200.", "r²SCAN in our DFT code: both charges' relaxations, the points of both curves, and the searches for lower electronic states (143 atoms): 1,187 s on 32 vCPUs (Intel Xeon 6975P-C).", "r²SCAN relaxation of the perfect supercell, and band edges in the primitive cell, in our DFT code (144 atoms): 20 s on 32 vCPUs (AMD EPYC)."]}